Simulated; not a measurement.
{"reaction": "Ag(Me-amd) → Ag + Me-amd", "what": "Loss of Me-amd from (N,N'-dimethylacetamidinato)silver as a radical, in the gas", "ligands": {"Me-amd": "N,N'-dimethylacetamidinato"}, "about": "Each species is calculated as one uncharged molecule in vacuum, in its lowest form found, whatever its form in a real solid, liquid or vapour. Molecules are chosen to fill series, and some have never been made.", "series": ["Loss of Me-amd from M(Me-amd) as a radical, in the gas", "Loss of X from AgX as a radical, in the gas"], "method": {"program": "The DFT code, in Gaussian basis sets, with all electrons and scalar relativity (X2C).", "structures": "Shapes, conformers and spins were searched with the learned potential OrbMol-v2. The lowest few of each spin were then relaxed in PBE0-D3(BJ), which also gave the harmonic vibrations. That used x2c-TZVPPall on C and H, and the energies' basis on other atoms.", "energies": "Single points on those structures, each with a search for lower electronic states, in x2c-TZVPPall (quadruple zeta from K on) with added diffuse functions, and with no counterpoise correction. Open shells are unrestricted, and so is a singlet where that lowers it. Each species has the spin that is lowest in ωB97M-V, which is the main method. ωB97M(2) is a double hybrid. Its second-order term can fail badly for a partly filled d shell, above all in the first row.", "CCSD(T)": "On restricted Hartree–Fock orbitals, in x2c-TZVPPall, plus MP2's change on going to x2c-QZVPPall with added diffuse functions. Hf to Hg instead have cc-pwCVTZ-PP and cc-pwCVQZ-PP, with core potentials. The valence is correlated, with any shells just under it, and the rest is frozen. It isn't extrapolated to a complete basis. Where CCSD(T)'s reference wasn't Hartree–Fock's lowest determinant, both runs of MP2 kept that reference, by maximum overlap. ", "thermal_terms": "An ideal gas at 1 bar, of rigid rotors with PBE0-D3(BJ)'s unscaled harmonic vibrations. The entropy of modes under about 100 cm⁻¹ is damped by Grimme's formula. Only one conformer counts, so entropies and free energies of floppy molecules are rough. All the methods share these terms, and the spin–orbit shift.", "charges_and_bond_orders": "Intrinsic charges and spin populations come from the DFT code's own form of intrinsic atomic orbitals, and bond orders are Wiberg–Mayer indices in similar orbitals.", "spin_orbit_coupling": "Its shift is that of self-consistent two-component PBE0, in a triple-zeta basis with spin–orbit core potentials on heavy atoms. A light degenerate radical has its first-order lowering instead, and a free F, Cl or Br atom has its hydride's shift plus that lowering (an atom's from the DFT code's built-in PBE atom)."}, "check_against_measurements": "This reaction counts as unchecked, as the check had too few cases like it. On 30 measured transition metals' bond enthalpies (nearly all to F, Cl or methyl, and none of them to Zr or Hf), ωB97M-V is off by a mean of 18 kJ/mol (4.8%), and passes the marks that were set beforehand.", "check_of_the_search": "Of 139 random reactions that were searched again, with 2.5 times the effort and other random starts, 0 of 263 species and 2 of 32 saddles came out over 4 kJ/mol lower. The largest fall in a barrier was 41 kJ/mol (13%). The reaction enthalpies moved by a mean of 0.1 kJ/mol (0.04%). That leaves out 1 whose repeat hadn't ended.", "doubts": ["Some of these results are doubtful; see the notes after them."], "products_less_reactants": {"enthalpy_at_298_K_kJ_per_mol": {"ωB97M-V": 198.4, "PBE0-D3(BJ)": 171.8, "r²SCAN-D4": 175.0, "ωB97M(2)": 198.1, "CCSD(T)": 195.2}, "agreement": "The 5 values agree on its sign. They span 27 kJ/mol, or 13% of ωB97M-V's.", "its_parts_kJ_per_mol": {"ωB97M-V electronic energy": 203.1, "spin–orbit shift": 0.6, "PBE0-D3(BJ) zero-point energy": -6.7, "heating to 298 K": 1.4}, "PBE0-D3(BJ)_entropy_at_298_K_J_per_mol_K": 125, "ωB97M-V_Gibbs_energy_at_1_bar_kJ_per_mol": {"298 K": 161, "500 K": 135, "700 K": 109}, "D3(BJ)_dispersion's_part_of_PBE0's_value_kJ_per_mol": 9.5}, "the_broken_bond_in_PBE0-D3(BJ)": {"ligand": "Me-amd", "binds": "by 2 of its 2 possible donor atoms", "distances_Å": {"Ag–N": [2.251, 2.256]}, "sum_of_those_bonds'_orders": 0.65, "ligand's_intrinsic_charge_e": -0.6, "ligand's_Bader_charge_e": -0.55, "electronic_energy_to_part_the_unrelaxed_fragments_kJ_per_mol": 199, "their_relaxation_afterwards_kJ_per_mol": {"the rest": 0, "the ligand": -24}}, "ceilings_on_the_rate": {"method": "A rough ceiling, as no path was searched: the equilibrium constant, times the rate at which the two products would rejoin if every collision of hard spheres 5 Å across did so, and at most kT/h. A barrier to rejoining, a change of spin or the need to line up makes the real rate lower, perhaps by powers of ten. It's the forward rate alone, in the high-pressure limit, so a small molecule at a reactor's pressure can be far slower, and a surface far faster. The rates aren't checked against measurements, and an error of 10 kJ/mol changes one 8-fold at 300 °C. The methods share their entropies, whose error can be tenfold too, and isn't in the spread.", "200 °C": {"log10_of_the_rate_per_s": {"ωB97M-V": -5.6, "PBE0-D3(BJ)": -2.6, "r²SCAN-D4": -3.0, "ωB97M(2)": -5.5, "CCSD(T)": -5.2}, "spread_across_methods_in_powers_of_ten": 2.9, "in_ωB97M-V": {"set_by": "the products' parting", "ΔH_kJ_per_mol": 198, "log10_of_the_prefactor_of_exp(−ΔH/RT)_per_s": 16.3}}, "300 °C": {"log10_of_the_rate_per_s": {"ωB97M-V": -1.8, "PBE0-D3(BJ)": 0.7, "r²SCAN-D4": 0.4, "ωB97M(2)": -1.7, "CCSD(T)": -1.5}, "spread_across_methods_in_powers_of_ten": 2.4, "in_ωB97M-V": {"set_by": "the products' parting", "ΔH_kJ_per_mol": 198, "log10_of_the_prefactor_of_exp(−ΔH/RT)_per_s": 16.3}}, "400 °C": {"log10_of_the_rate_per_s": {"ωB97M-V": 0.9, "PBE0-D3(BJ)": 3.0, "r²SCAN-D4": 2.7, "ωB97M(2)": 0.9, "CCSD(T)": 1.2}, "spread_across_methods_in_powers_of_ten": 2.1, "in_ωB97M-V": {"set_by": "the products' parting", "ΔH_kJ_per_mol": 198, "log10_of_the_prefactor_of_exp(−ΔH/RT)_per_s": 16.3}}}, "species": [{"species": "Ag(Me-amd)", "name": "(N,N'-dimethylacetamidinato)silver", "formula": "C4H9AgN2", "spin": "singlet", "spins_tried": ["singlet", "triplet"], "starts_relaxed": {"by the learned potential": 30, "by DFT, until clearly higher": 3}, "in_PBE0-D3(BJ)": {"bonds_to_the_centre": [{"ligand": "Me-amd", "count": 1, "binds": "by 2 of its 2 possible donor atoms", "distances_Å": {"Ag–N": [2.251, 2.256]}, "sum_of_those_bonds'_orders": 0.65, "ligand's_intrinsic_charge_e": -0.6}], "angles_degrees": {"N–Ag–N": [60]}, "centre's_charge_e": {"intrinsic": 0.6, "Bader": 0.55}, "dipole_moment_D": 1.3, "highest_filled_level_eV": -5.08, "orbital_gap_eV": 3.11, "zero_point_energy_kJ_per_mol": 340.8, "entropy_at_298_K_J_per_mol_K": 410, "strongest_harmonic_infrared_bands_[cm⁻¹,km/mol]": [[1428, 167], [1582, 562], [2962, 156], [2971, 118], [3012, 66]], "atoms_Å": "Ag 0.000 0.000 0.000; C -0.159 -1.060 -3.373; N -0.472 -0.984 -1.975; C -1.410 -1.727 -1.418; C -2.230 -2.718 -2.195; N -1.611 -1.568 -0.121; C -2.604 -2.329 0.578; H -1.004 -0.794 -4.023; H 0.642 -0.354 -3.594; H 0.199 -2.051 -3.685; H -2.120 -3.715 -1.763; H -1.948 -2.759 -3.243; H -3.289 -2.459 -2.128; H -3.623 -2.166 0.198; H -2.419 -3.413 0.551; H -2.607 -2.035 1.628"}}, {"species": "Ag", "name": "silver atom", "formula": "Ag", "spin": "doublet", "⟨S²⟩_in_ωB97M-V": 0.75, "in_PBE0-D3(BJ)": {"centre's_intrinsic_spin_population": 1.0, "dipole_moment_D": 0.0, "highest_filled_level_eV": -5.29, "orbital_gap_eV": 2.48, "zero_point_energy_kJ_per_mol": 0.0, "entropy_at_298_K_J_per_mol_K": 173, "atoms_Å": "Ag 0.000 0.000 0.000"}}, {"species": "Me-amd", "name": "the neutral radical of the N,N'-dimethylacetamidinato ligand", "formula": "C4H9N2", "smiles": "C[N]C(C)=NC", "spin": "doublet", "⟨S²⟩_in_ωB97M-V": 0.786}], "notes_on_the_results": {"doubts": ["The DFT code warned of Me-amd in CCSD(T) (reference not lowest), so that method's value is less sure."]}, "run_times": ["search over shapes, conformers and spins, with the learned potential OrbMol-v2, 2 runs (15 to 16 atoms): 52 to 58 s each on 4 vCPUs (AMD EPYC, Intel Xeon).", "PBE0-D3(BJ) relaxations and vibrations, in the DFT code (16 atoms): 294 s on 8 vCPUs (AMD EPYC).", "single points in four functionals, with PBE0's charges and bond orders, in the DFT code (16 atoms): 176 s on 8 vCPUs (AMD EPYC).", "PBE0-D3(BJ) relaxations and vibrations, in the DFT code, 2 runs (1 to 15 atoms): 11 to 69 s each on 4 vCPUs (AMD EPYC).", "single points in four functionals, with PBE0's charges and bond orders, in the DFT code, 2 runs (1 to 15 atoms): 19 to 68 s each on 4 vCPUs (AMD EPYC).", "PBE0 single points without and with spin–orbit coupling, in the DFT code, 3 runs (1 to 16 atoms): 4 to 29 s each on 4 vCPUs (AMD EPYC).", "CCSD(T) in a triple-zeta basis, and MP2 in a quadruple-zeta one, in the DFT code, 3 runs (15 to 16 atoms): 328 to 522 s each on 16 vCPUs (AMD EPYC).", "CCSD(T) in a triple-zeta basis, and MP2 in a quadruple-zeta one, in the DFT code (1 atoms): 6 s on 4 vCPUs (AMD EPYC).", "PBE0-D3(BJ) single points of the two unrelaxed fragments, in the DFT code (15 atoms): 11 s on 4 vCPUs (AMD EPYC)."]}